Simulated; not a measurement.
{"material": "amorphous Ga₀.₈Mg₀.₂O₁.₄ on Si", "family": "amorphous insulators on silicon, germanium and other cubic channels", "design": {"channel": "Si", "host": "Ga", "guest": "Mg", "share": 0.2, "nitrogen": 0}, "what": "one periodic stack of amorphous Ga₀.₈Mg₀.₂O₁.₄ and Si(001), with two interfaces", "formula": "Ga44Mg11O93Si88", "method": "A stack is periodic, with two abrupt interfaces on Si(001), and has no native oxide, interlayer, hydrogen or fixed charge. The insulator has just enough extra anions to take the electrons of the faces' cut bonds. The insulator was melted and quenched between the faces by the learned potential PET-MAD, with every mass set to 25 u, under restraints that keep the channel whole, its back bonds free of anions, the anions apart and the film unpolarised. Then r²SCAN relaxed it for up to about eight steps at one k-point, with the channel's inner planes held, and lined up the two sides by the potentials at their atoms. The insulator's edges are medians over 6 cells of the glass alone, which PET-MAD quenched and r²SCAN relaxed. They are from PBE0 with 1/ε∞ of exact exchange, in one snapshot of PET-MAD's zero-point and 300 K vibrations. The channel's edges are HSE06's at r²SCAN's lattice, with the valence edge raised as spin–orbit coupling raises r²SCAN's. The code is our DFT code, but for the channel's lattice and spin–orbit shift and the glass's ε∞, which are VASP's.", "check_against_measurements": {"summary": "This method failed its check, against internal photoemission from one group on 12 channels and photoemission from seven groups on silicon. Between channels, a change in the insulator's conduction edge over the channel's valence edge was 0.68 eV off (root mean square), where 0.5 was allowed and predicting no change gives 0.70. A change of insulator was 0.69 eV off for electrons, against 0.64, and 0.87 for holes, against 0.92. Without silica, both were about twice as far off as predicting no change. Against internal photoemission, the conduction edges of insulators other than silica lay 0.5 eV too low on silicon, on average, and 0.5 eV too high on germanium. Barriers for holes were 0.7 eV too high on average, and Al₂O₃'s and HfO₂'s on silicon 0.9 to 2.3 eV too high. Nine of the alloy channels weren't compared, SiGe among them. The channel's gap, which the barrier for electrons subtracts, is unchecked, as are the density, the permittivity and the bonds.", "properties": {}}, "caveats": ["The potential feels no long-range field, and it sets where the ions near the interface end up, and so the interface's dipole. Melting eight pairs again in r²SCAN moved their mean barriers by up to 0.7 eV, and the standard errors leave that out.", "A stack has a gap if r²SCAN gives it over 0.3 eV at its one k-point. The others are averaged in, and the mean is unsound if they are the majority.", "By our own rule, a cell is partly crystallised if its cations' strongest Bragg peak is over half a perfect crystal's. Glassy ones have 0.15 to 0.4 of it, and some lie between.", "The hybrid's gaps of these glasses can miss those of real films by about 2 eV either way. Silica's is 9.9 eV against a measured 8.9 (Afanas'ev and Stesmans, 2000)."], "this_stack": {"electron_barrier_ev": null, "hole_barrier_ev": null, "r2scan_gap_at_one_k_point_ev": 0.007}, "mean_of_all_stacks": {"electron_barrier_ev": null, "hole_barrier_ev": null, "percent_with_a_gap": 10.0}, "partly_crystallised": false, "strongest_bragg_peak_of_the_cations": 0.257, "mean_atom_of_the_channel_faces": {"bonds_to_insulator_anions": 2.062, "bonds_to_insulator_cations": 0.062, "bonds_along_the_face": 0.0, "share_with_under_four_bonds": 0.0}, "largest_force_left_ev_angstrom": 0.029, "quench_ps": 15.3, "structure_from_learned_potential": {"lattice_angstrom": [[10.88, 0.0, 0.0], [0.0, 10.88, 0.0], [0.0, 0.0, 31.456]], "sites_fractional": [["Si", 0.0315, 0.0354, 0.4336], ["Si", 0.251, 0.2434, 0.4327], ["Si", 0.9938, 0.4772, 0.4392], ["Si", 0.2727, 0.7656, 0.4394], ["Si", 0.4858, 0.9682, 0.4342], ["Si", 0.7842, 0.2721, 0.4345], ["Si", 0.4813, 0.4638, 0.4285], ["Si", 0.771, 0.7443, 0.438], ["Si", 0.1294, 0.3753, 0.3908], ["Si", 0.3826, 0.1189, 0.3911], ["Si", 0.127, 0.8722, 0.3943], ["Si", 0.3782, 0.6258, 0.3923], ["Si", 0.6361, 0.3692, 0.389], ["Si", 0.8815, 0.1277, 0.3896], ["Si", 0.6371, 0.8678, 0.3928], ["Si", 0.8832, 0.6167, 0.3922], ["Si", 0.0033, 0.2538, 0.346], ["Si", 0.2504, 0.9975, 0.3478], ["Si", 0.0022, 0.7494, 0.3487], ["Si", 0.2511, 0.5036, 0.3474], ["Si", 0.5034, 0.2466, 0.3468], ["Si", 0.7509, 0.0012, 0.3478], ["Si", 0.5045, 0.7501, 0.3478], ["Si", 0.7534, 0.5021, 0.3465], ["Si", 0.125, 0.125, 0.3026], ["Si", 0.375, 0.375, 0.3026], ["Si", 0.125, 0.625, 0.3026], ["Si", 0.375, 0.875, 0.3026], ["Si", 0.625, 0.125, 0.3026], ["Si", 0.875, 0.375, 0.3026], ["Si", 0.625, 0.625, 0.3026], ["Si", 0.875, 0.875, 0.3026], ["Si", 0.0, 0.0, 0.2594], ["Si", 0.25, 0.25, 0.2594], ["Si", 0.0, 0.5, 0.2594], ["Si", 0.25, 0.75, 0.2594], ["Si", 0.5, 0.0, 0.2594], ["Si", 0.75, 0.25, 0.2594], ["Si", 0.5, 0.5, 0.2594], ["Si", 0.75, 0.75, 0.2594], ["Si", 0.125, 0.375, 0.2162], ["Si", 0.375, 0.125, 0.2162], ["Si", 0.125, 0.875, 0.2162], ["Si", 0.375, 0.625, 0.2162], ["Si", 0.625, 0.375, 0.2162], ["Si", 0.875, 0.125, 0.2162], ["Si", 0.625, 0.875, 0.2162], ["Si", 0.875, 0.625, 0.2162], ["Si", 0.0, 0.25, 0.1729], ["Si", 0.25, 0.0, 0.1729], ["Si", 0.0, 0.75, 0.1729], ["Si", 0.25, 0.5, 0.1729], ["Si", 0.5, 0.25, 0.1729], ["Si", 0.75, 0.0, 0.1729], ["Si", 0.5, 0.75, 0.1729], ["Si", 0.75, 0.5, 0.1729], ["Si", 0.125, 0.125, 0.1297], ["Si", 0.375, 0.375, 0.1297], ["Si", 0.125, 0.625, 0.1297], ["Si", 0.375, 0.875, 0.1297], ["Si", 0.625, 0.125, 0.1297], ["Si", 0.875, 0.375, 0.1297], ["Si", 0.625, 0.625, 0.1297], ["Si", 0.875, 0.875, 0.1297], ["Si", 0.9954, 0.0022, 0.0847], ["Si", 0.2465, 0.2541, 0.0868], ["Si", 0.9989, 0.502, 0.0845], ["Si", 0.2537, 0.747, 0.0859], ["Si", 0.5018, 0.9982, 0.0883], ["Si", 0.7541, 0.2454, 0.0863], ["Si", 0.5024, 0.4998, 0.0857], ["Si", 0.7522, 0.7493, 0.084], ["Si", 0.1261, 0.3756, 0.0408], ["Si", 0.3771, 0.1281, 0.0485], ["Si", 0.1275, 0.8779, 0.0448], ["Si", 0.3801, 0.6209, 0.0404], ["Si", 0.6328, 0.3751, 0.0451], ["Si", 0.869, 0.1213, 0.0378], ["Si", 0.6253, 0.8791, 0.0427], ["Si", 0.8723, 0.623, 0.038], ["Si", 0.9854, 0.2654, 0.9979], ["Si", 0.2775, 0.9863, 0.0056], ["Si", 0.0257, 0.7366, 0.0011], ["Si", 0.235, 0.5179, 0.9965], ["Si", 0.5072, 0.2441, 0.0058], ["Si", 0.7041, 0.0287, 0.9942], ["Si", 0.4848, 0.7723, 0.9997], ["Si", 0.769, 0.4673, 0.9952], ["O", 0.3161, 0.0078, 0.5359], ["Ga", 0.3796, 0.1896, 0.6812], ["Ga", 0.3404, 0.6069, 0.7157], ["O", 0.5923, 0.32, 0.7835], ["Ga", 0.2424, 0.1666, 0.5349], ["O", 0.2783, 0.8611, 0.612], ["O", 0.2494, 0.2866, 0.8902], ["O", 0.6937, 0.4887, 0.6522], ["Ga", 0.1633, 0.3993, 0.691], ["O", 0.6683, 0.4965, 0.5575], ["O", 0.7928, 0.5095, 0.7541], ["O", 0.3528, 0.1305, 0.7393], ["O", 0.3251, 0.6429, 0.8469], ["O", 0.4931, 0.9852, 0.9039], ["Ga", 0.4282, 0.5112, 0.8339], ["Mg", 0.9833, 0.1994, 0.6863], ["O", 0.5219, 0.2757, 0.8944], ["O", 0.0716, 0.3003, 0.7343], ["Ga", 0.9419, 0.9487, 0.745], ["Mg", 0.1587, 0.6724, 0.9232], ["O", 0.0383, 0.8569, 0.5503], ["O", 0.6054, 0.1421, 0.9863], ["Ga", 0.4869, 0.0035, 0.5323], ["O", 0.4322, 0.1225, 0.8267], ["O", 0.4427, 0.376, 0.6188], ["O", 0.9437, 0.7695, 0.7343], ["O", 0.0322, 0.6842, 0.8772], ["Mg", 0.1797, 0.7176, 0.6336], ["Ga", 0.9295, 0.8095, 0.9022], ["O", 0.427, 0.0997, 0.634], ["Ga", 0.9174, 0.9029, 0.5092], ["O", 0.2981, 0.4473, 0.7242], ["O", 0.0026, 0.8041, 0.6368], ["O", 0.7711, 0.7628, 0.9014], ["O", 0.4777, 0.5983, 0.6807], ["O", 0.2651, 0.5014, 0.9452], ["Mg", 0.6757, 0.2383, 0.6968], ["Ga", 0.648, 0.5529, 0.5059], ["Ga", 0.5937, 0.7226, 0.6757], ["Ga", 0.436, 0.9278, 0.6259], ["O", 0.5584, 0.7631, 0.8652], ["O", 0.3007, 0.5016, 0.54], ["Ga", 0.9645, 0.7266, 0.5842], ["O", 0.8532, 0.1931, 0.5657], ["Ga", 0.4297, 0.6936, 0.8963], ["Ga", 0.8751, 0.0644, 0.8504], ["O", 0.1293, 0.0994, 0.5728], ["Ga", 0.0728, 0.661, 0.7267], ["O", 0.8086, 0.7272, 0.5619], ["O", 0.7229, 0.2177, 0.4772], ["O", 0.7038, 0.1043, 0.8433], ["O", 0.969, 0.9607, 0.8818], ["O", 0.7535, 0.9566, 0.6211], ["Ga", 0.5344, 0.4446, 0.6607], ["O", 0.5288, 0.8924, 0.5759], ["Ga", 0.0513, 0.4694, 0.603], ["Ga", 0.172, 0.1598, 0.7424], ["O", 0.2297, 0.7189, 0.4861], ["O", 0.8817, 0.8091, 0.4637], ["O", 0.664, 0.747, 0.7321], ["O", 0.5294, 0.7453, 0.9499], ["O", 0.9447, 0.9969, 0.8002], ["O", 0.4239, 0.3242, 0.9738], ["Ga", 0.5426, 0.1221, 0.8732], ["Ga", 0.2966, 0.2318, 0.836], ["O", 0.2961, 0.7897, 0.9133], ["O", 0.2504, 0.2535, 0.4866], ["Ga", 0.9277, 0.3841, 0.7524], ["Ga", 0.2674, 0.7356, 0.8015], ["O", 0.2504, 0.0396, 0.9585], ["O", 0.7701, 0.961, 0.5333], ["O", 0.2091, 0.6976, 0.695], ["O", 0.835, 0.2797, 0.794], ["Ga", 0.9952, 0.6225, 0.8248], ["O", 0.1172, 0.6704, 0.7852], ["O", 0.0512, 0.5247, 0.484], ["O", 0.1431, 0.1314, 0.4329], ["O", 0.3805, 0.8681, 0.4486], ["O", 0.1197, 0.343, 0.5694], ["O", 0.132, 0.6305, 0.9885], ["O", 0.4688, 0.5107, 0.8937], ["Mg", 0.1195, 0.9971, 0.8277], ["Ga", 0.8975, 0.9283, 0.6524], ["Ga", 0.6906, 0.182, 0.7893], ["O", 0.0574, 0.0481, 0.7196], ["Mg", 0.4247, 0.3346, 0.7557], ["O", 0.6547, 0.2164, 0.635], ["O", 0.8822, 0.3785, 0.4509], ["Ga", 0.3734, 0.3731, 0.921], ["O", 0.2097, 0.0495, 0.8787], ["Mg", 0.6338, 0.4132, 0.904], ["O", 0.3686, 0.2623, 0.5588], ["Ga", 0.6997, 0.8525, 0.5787], ["O", 0.2637, 0.9047, 0.8016], ["O", 0.7013, 0.495, 0.9518], ["O", 0.5895, 0.1328, 0.555], ["O", 0.7571, 0.4442, 0.8561], ["O", 0.9661, 0.2079, 0.8701], ["Ga", 0.1846, 0.9347, 0.5676], ["O", 0.0515, 0.2105, 0.9566], ["O", 0.0111, 0.7892, 0.9532], ["O", 0.5032, 0.3079, 0.6982], ["O", 0.813, 0.9488, 0.7054], ["O", 0.2005, 0.4844, 0.6367], ["Ga", 0.3929, 0.0099, 0.7833], ["O", 0.1049, 0.6273, 0.5746], ["Ga", 0.8089, 0.6805, 0.7551], ["O", 0.5245, 0.8823, 0.677], ["O", 0.3555, 0.3771, 0.8117], ["O", 0.5288, 0.9164, 0.7715], ["Ga", 0.6357, 0.9411, 0.7241], ["O", 0.1828, 0.1547, 0.8014], ["Ga", 0.1713, 0.5913, 0.5176], ["O", 0.3789, 0.8781, 0.9963], ["O", 0.0144, 0.5104, 0.7079], ["O", 0.9909, 0.0323, 0.4836], ["Ga", 0.7391, 0.5821, 0.6004], ["O", 0.9078, 0.5596, 0.6156], ["O", 0.6795, 0.6767, 0.4721], ["Ga", 0.0131, 0.2138, 0.5915], ["O", 0.9905, 0.3305, 0.6378], ["O", 0.2181, 0.2328, 0.6798], ["Ga", 0.2893, 0.4023, 0.5884], ["O", 0.522, 0.4748, 0.4802], ["O", 0.8374, 0.6903, 0.813], ["Ga", 0.6938, 0.4466, 0.798], ["Ga", 0.3194, 0.9589, 0.9125], ["O", 0.8821, 0.3697, 0.9856], ["O", 0.5445, 0.0136, 0.4793], ["O", 0.6567, 0.1064, 0.7389], ["Ga", 0.7426, 0.1285, 0.5237], ["O", 0.936, 0.0946, 0.6385], ["O", 0.665, 0.7223, 0.6241], ["Mg", 0.7109, 0.6537, 0.8575], ["Mg", 0.8655, 0.4436, 0.6667], ["Ga", 0.6287, 0.8558, 0.9151], ["O", 0.5813, 0.5719, 0.812], ["Mg", 0.5419, 0.7428, 0.7879], ["Ga", 0.5092, 0.2229, 0.5976], ["O", 0.7241, 0.9643, 0.9485], ["O", 0.3877, 0.6822, 0.7645], ["Mg", 0.3784, 0.3777, 0.5031], ["O", 0.9924, 0.4556, 0.8121], ["Ga", 0.1208, 0.1712, 0.9071], ["Ga", 0.9021, 0.3465, 0.8444], ["O", 0.8393, 0.303, 0.7066], ["O", 0.37, 0.3667, 0.4385], ["Ga", 0.7767, 0.1245, 0.6128]]}, "structure_after_r2scan": {"lattice_angstrom": [[10.88, 0.0, 0.0], [0.0, 10.88, 0.0], [0.0, 0.0, 31.456]], "sites_fractional": [["Si", 0.0258, 0.0375, 0.4318], ["Si", 0.2444, 0.2458, 0.4315], ["Si", 0.9853, 0.4781, 0.4363], ["Si", 0.2649, 0.7662, 0.4374], ["Si", 0.4776, 0.9705, 0.4334], ["Si", 0.7751, 0.2733, 0.4331], ["Si", 0.4724, 0.465, 0.4284], ["Si", 0.7628, 0.7459, 0.4362], ["Si", 0.1232, 0.377, 0.3892], ["Si", 0.3782, 0.1206, 0.3903], ["Si", 0.1217, 0.8732, 0.3932], ["Si", 0.3729, 0.6261, 0.3916], ["Si", 0.6288, 0.3719, 0.3889], ["Si", 0.8744, 0.1288, 0.3888], ["Si", 0.6311, 0.8709, 0.3923], ["Si", 0.8783, 0.6196, 0.3908], ["Si", 0.0001, 0.252, 0.3456], ["Si", 0.2485, 0.9969, 0.3475], ["Si", 0.0004, 0.7492, 0.3478], ["Si", 0.2492, 0.5023, 0.3467], ["Si", 0.5012, 0.2462, 0.3465], ["Si", 0.7486, 0.9998, 0.3472], ["Si", 0.502, 0.7493, 0.3477], ["Si", 0.7507, 0.501, 0.3463], ["Si", 0.125, 0.125, 0.3026], ["Si", 0.375, 0.375, 0.3026], ["Si", 0.125, 0.625, 0.3026], ["Si", 0.375, 0.875, 0.3026], ["Si", 0.625, 0.125, 0.3026], ["Si", 0.875, 0.375, 0.3026], ["Si", 0.625, 0.625, 0.3026], ["Si", 0.875, 0.875, 0.3026], ["Si", 0.0, 0.0, 0.2594], ["Si", 0.25, 0.25, 0.2594], ["Si", 0.0, 0.5, 0.2594], ["Si", 0.25, 0.75, 0.2594], ["Si", 0.5, 0.0, 0.2594], ["Si", 0.75, 0.25, 0.2594], ["Si", 0.5, 0.5, 0.2594], ["Si", 0.75, 0.75, 0.2594], ["Si", 0.125, 0.375, 0.2162], ["Si", 0.375, 0.125, 0.2162], ["Si", 0.125, 0.875, 0.2162], ["Si", 0.375, 0.625, 0.2162], ["Si", 0.625, 0.375, 0.2162], ["Si", 0.875, 0.125, 0.2162], ["Si", 0.625, 0.875, 0.2162], ["Si", 0.875, 0.625, 0.2162], ["Si", 0.0, 0.25, 0.1729], ["Si", 0.25, 0.0, 0.1729], ["Si", 0.0, 0.75, 0.1729], ["Si", 0.25, 0.5, 0.1729], ["Si", 0.5, 0.25, 0.1729], ["Si", 0.75, 0.0, 0.1729], ["Si", 0.5, 0.75, 0.1729], ["Si", 0.75, 0.5, 0.1729], ["Si", 0.125, 0.125, 0.1297], ["Si", 0.375, 0.375, 0.1297], ["Si", 0.125, 0.625, 0.1297], ["Si", 0.375, 0.875, 0.1297], ["Si", 0.625, 0.125, 0.1297], ["Si", 0.875, 0.375, 0.1297], ["Si", 0.625, 0.625, 0.1297], ["Si", 0.875, 0.875, 0.1297], ["Si", 0.9944, 0.0031, 0.0845], ["Si", 0.2456, 0.2552, 0.087], ["Si", 0.9981, 0.5028, 0.0842], ["Si", 0.2521, 0.7485, 0.0858], ["Si", 0.5027, 0.9969, 0.0886], ["Si", 0.7527, 0.2461, 0.0862], ["Si", 0.5013, 0.5008, 0.0853], ["Si", 0.7509, 0.75, 0.0839], ["Si", 0.1244, 0.3757, 0.0402], ["Si", 0.3799, 0.1303, 0.0498], ["Si", 0.1256, 0.8784, 0.0438], ["Si", 0.3766, 0.6228, 0.0396], ["Si", 0.6325, 0.3765, 0.0446], ["Si", 0.8659, 0.1209, 0.0373], ["Si", 0.6237, 0.8783, 0.0416], ["Si", 0.8698, 0.6239, 0.0375], ["Si", 0.9802, 0.267, 0.9984], ["Si", 0.2803, 0.9889, 0.0082], ["Si", 0.0216, 0.7377, 0.0003], ["Si", 0.23, 0.5209, 0.9963], ["Si", 0.5102, 0.2425, 0.006], ["Si", 0.7026, 0.0278, 0.9935], ["Si", 0.4799, 0.7744, 0.999], ["Si", 0.7673, 0.4684, 0.9946], ["O", 0.2927, 0.0139, 0.5342], ["Ga", 0.3437, 0.2002, 0.6805], ["Ga", 0.3196, 0.6211, 0.7162], ["O", 0.5652, 0.3265, 0.7805], ["Ga", 0.2204, 0.1734, 0.534], ["O", 0.2549, 0.8692, 0.6113], ["O", 0.2518, 0.2793, 0.8959], ["O", 0.6687, 0.493, 0.6518], ["Ga", 0.1459, 0.4131, 0.6899], ["O", 0.648, 0.5072, 0.5572], ["O", 0.7706, 0.5193, 0.7505], ["O", 0.3117, 0.1466, 0.7404], ["O", 0.3095, 0.6461, 0.8466], ["O", 0.4872, 0.9841, 0.9031], ["Ga", 0.4109, 0.5138, 0.8332], ["Mg", 0.9733, 0.2094, 0.6847], ["O", 0.5151, 0.2782, 0.8927], ["O", 0.0562, 0.3061, 0.7343], ["Ga", 0.9189, 0.9578, 0.7449], ["Mg", 0.1465, 0.6719, 0.9217], ["O", 0.0167, 0.8663, 0.5491], ["O", 0.6048, 0.1412, 0.9843], ["Ga", 0.4636, 0.0117, 0.5317], ["O", 0.4075, 0.127, 0.8272], ["O", 0.4233, 0.3892, 0.6162], ["O", 0.9226, 0.7774, 0.7333], ["O", 0.0182, 0.6857, 0.8761], ["Mg", 0.1578, 0.7231, 0.6334], ["Ga", 0.9161, 0.8114, 0.9023], ["O", 0.4003, 0.1087, 0.634], ["Ga", 0.8989, 0.9149, 0.5078], ["O", 0.2775, 0.4604, 0.7242], ["O", 0.9823, 0.812, 0.6349], ["O", 0.7588, 0.7619, 0.8993], ["O", 0.4534, 0.6095, 0.6797], ["O", 0.2641, 0.5007, 0.9454], ["Mg", 0.6523, 0.2511, 0.6958], ["Ga", 0.6321, 0.5617, 0.5056], ["Ga", 0.5716, 0.7326, 0.6761], ["Ga", 0.4124, 0.9369, 0.6259], ["O", 0.5441, 0.7638, 0.8633], ["O", 0.2817, 0.5076, 0.5394], ["Ga", 0.9413, 0.7361, 0.5825], ["O", 0.8304, 0.2007, 0.5653], ["Ga", 0.4216, 0.6904, 0.8967], ["Ga", 0.8487, 0.0704, 0.8502], ["O", 0.1049, 0.1076, 0.5707], ["Ga", 0.0517, 0.6689, 0.727], ["O", 0.7844, 0.7357, 0.5606], ["O", 0.7117, 0.2209, 0.4757], ["O", 0.6752, 0.1002, 0.8388], ["O", 0.9488, 0.9589, 0.8776], ["O", 0.7368, 0.9653, 0.6195], ["Ga", 0.5071, 0.454, 0.6606], ["O", 0.5075, 0.9031, 0.5756], ["Ga", 0.0269, 0.4793, 0.6015], ["Ga", 0.1347, 0.1638, 0.7526], ["O", 0.2189, 0.7207, 0.4837], ["O", 0.8676, 0.8123, 0.464], ["O", 0.6415, 0.7602, 0.7323], ["O", 0.5233, 0.7444, 0.9489], ["O", 0.9211, 0.0141, 0.7988], ["O", 0.4247, 0.3204, 0.9738], ["Ga", 0.5267, 0.1236, 0.8716], ["Ga", 0.2773, 0.2378, 0.8393], ["O", 0.2882, 0.7843, 0.9144], ["O", 0.236, 0.2576, 0.4851], ["Ga", 0.9074, 0.3924, 0.7506], ["Ga", 0.2451, 0.7423, 0.8028], ["O", 0.257, 0.0505, 0.9605], ["O", 0.7505, 0.9696, 0.5315], ["O", 0.1862, 0.7069, 0.6948], ["O", 0.8017, 0.2956, 0.7904], ["Ga", 0.9746, 0.6256, 0.8241], ["O", 0.0971, 0.6743, 0.785], ["O", 0.0413, 0.5264, 0.4807], ["O", 0.1394, 0.1312, 0.4295], ["O", 0.3725, 0.8689, 0.446], ["O", 0.0979, 0.3524, 0.5683], ["O", 0.125, 0.6304, 0.9857], ["O", 0.4618, 0.513, 0.8921], ["Mg", 0.0932, 1.0, 0.8356], ["Ga", 0.878, 0.9357, 0.6523], ["Ga", 0.6638, 0.1881, 0.7872], ["O", 0.0382, 0.0576, 0.7206], ["Mg", 0.3963, 0.3399, 0.7551], ["O", 0.6321, 0.2225, 0.6341], ["O", 0.876, 0.3779, 0.4478], ["Ga", 0.3746, 0.3762, 0.9224], ["O", 0.203, 0.0372, 0.8839], ["Mg", 0.6287, 0.4131, 0.9039], ["O", 0.344, 0.2682, 0.5589], ["Ga", 0.6782, 0.8615, 0.5783], ["O", 0.2352, 0.9123, 0.8027], ["O", 0.6979, 0.4953, 0.951], ["O", 0.5628, 0.1452, 0.5528], ["O", 0.732, 0.4579, 0.8529], ["O", 0.9058, 0.2168, 0.8708], ["Ga", 0.1617, 0.9435, 0.5676], ["O", 0.0407, 0.2088, 0.9561], ["O", 0.0033, 0.7924, 0.9522], ["O", 0.474, 0.315, 0.6966], ["O", 0.7924, 0.9584, 0.7044], ["O", 0.1752, 0.504, 0.6346], ["Ga", 0.3637, 0.0168, 0.7838], ["O", 0.0767, 0.6329, 0.5703], ["Ga", 0.7866, 0.6899, 0.7542], ["O", 0.5017, 0.8916, 0.676], ["O", 0.3307, 0.3806, 0.8126], ["O", 0.5006, 0.9274, 0.7707], ["Ga", 0.6093, 0.9504, 0.7235], ["O", 0.1504, 0.1628, 0.8102], ["Ga", 0.1542, 0.5973, 0.516], ["O", 0.3779, 0.8844, 0.9909], ["O", 0.9966, 0.5161, 0.7071], ["O", 0.9838, 0.0361, 0.4814], ["Ga", 0.7151, 0.5902, 0.6013], ["O", 0.8842, 0.5708, 0.6154], ["O", 0.6669, 0.6703, 0.4664], ["Ga", 0.9916, 0.223, 0.5905], ["O", 0.9623, 0.3414, 0.6347], ["O", 0.1933, 0.2596, 0.6675], ["Ga", 0.2663, 0.4102, 0.5883], ["O", 0.5075, 0.4789, 0.4804], ["O", 0.8188, 0.6951, 0.8118], ["Ga", 0.6705, 0.4524, 0.794], ["Ga", 0.3208, 0.9493, 0.915], ["O", 0.8808, 0.3723, 0.9838], ["O", 0.5285, 0.017, 0.4794], ["O", 0.6305, 0.1156, 0.7361], ["Ga", 0.7181, 0.1367, 0.5239], ["O", 0.9185, 0.1029, 0.6381], ["O", 0.6429, 0.7311, 0.6242], ["Mg", 0.6947, 0.6519, 0.8562], ["Mg", 0.8423, 0.452, 0.666], ["Ga", 0.6216, 0.8562, 0.9148], ["O", 0.5558, 0.5762, 0.8075], ["Mg", 0.519, 0.7546, 0.7904], ["Ga", 0.4856, 0.2304, 0.598], ["O", 0.7207, 0.9628, 0.9473], ["O", 0.3649, 0.6998, 0.7642], ["Mg", 0.3623, 0.3827, 0.5035], ["O", 0.9672, 0.4592, 0.8101], ["Ga", 0.1619, 0.1542, 0.9243], ["Ga", 0.8713, 0.3524, 0.8422], ["O", 0.8225, 0.3089, 0.7046], ["O", 0.3616, 0.3666, 0.4377], ["Ga", 0.7589, 0.1339, 0.6136]]}, "definitions": "The barrier for holes is the channel's valence edge less the insulator's, and that for electrons is the insulator's conduction edge less the channel's. By our own rule, the glass's valence edge passes over one filled level for every 20 anions, which in oxides usually puts it 0.2 to 0.7 eV under the highest, and with nitrogen can put it further. Its conduction edge passes over up to as many empty levels that are spread over fewer than ten atoms.", "notes_on_the_results": {"why_null": "Most of this design's stacks have no gap, so charge can cross their interfaces and pin the line-up. The mean barriers are left null, as are those of each stack with no gap."}, "run_times": ["r²SCAN and HSE06 on the channel's crystal in our DFT code (8 atoms): 26 s on 16 vCPUs (Intel Xeon).", "melt, quench and vibrations of the glass with PET-MAD, 6 runs (120 atoms): 1,311 to 3,586 s each on 4 vCPUs (AMD EPYC, Intel Xeon).", "r²SCAN relaxation of the glass in our DFT code, 6 runs (120 atoms): 123 to 498 s each on 16 vCPUs (AMD EPYC, Intel Xeon).", "levels of the glass in our DFT code, once with HSE06 and twice with dielectric-dependent PBE0, 6 runs (120 atoms): 364 to 600 s each on 16 vCPUs (AMD EPYC).", "melt and quench of the insulator on the channel with PET-MAD, 10 runs (236 atoms): 533 to 1,902 s each on 16 vCPUs (AMD EPYC, Intel Xeon).", "r²SCAN relaxation of the stack in our DFT code, 10 runs (236 atoms): 126 to 363 s each on 16 vCPUs (AMD EPYC, Intel Xeon)."]}